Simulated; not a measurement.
{"formula": "InS", "space_group": "R3m", "property": "point defect", "of": {"defect": "Br on S's site", "site": ["S", "3a", 0, 0, 0.2853]}, "method": {"name": "HSE06 supercell at one k-point, with the atoms held where r²SCAN+rVV10 left them after a search in PBEsol, and corrected for its size", "program": "VASP 6.6.1, with our DFT code for the band gap and the permittivities, and pydefect 0.10.1 for the correction"}, "notes": ["Charges from +1 to −1 were calculated, in a supercell of 48 atoms whose images lie 11.4 Å apart. There, at one mean-value k-point, away from Γ, VASP relaxed eleven defect structures with PBEsol, and then, with r²SCAN+rVV10, the best at each charge that the defect held. A relaxation stops, often at its first step in the second functional, once it is predicted to gain under 4 meV more in the first or 8 meV in the second, and that gain is counted. One that runs out of steps may have up to 50 meV left. The size correction (after Kumagai and Oba) uses a static permittivity of 6.7 to 9.8 by axis. Of two sites it is on the one that is lowest at a charge of +1, by 0.01 eV in PBEsol. Its other charges were started only there, and on another site its levels may differ.", "Only the nearest neighbours are listed, so longer bonds may be left out.", "A shallow level's depth isn't the hybrid's own, since the model takes its mass and permittivity from the study in r²SCAN.", "The remaining notes are on the crystal's structure and ground state.", "The gap in r²SCAN+rVV10 is typically 20 to 30% too narrow, by our tests."], "structure": {"cell": {"a": 3.869, "c": 24.354}, "sites": [["In", "3a", 0, 0, 0], ["In", "3a", 0, 0, 0.1146], ["S", "3a", 0, 0, 0.2853], ["S", "3a", 0, 0, 0.4959]], "relaxed_in": "r²SCAN+rVV10", "starting_structure": "a calculated one from the Open Quantum Materials Database"}, "values": {"host_band_gap_eV": 1.66, "stable_charges": [1, 0], "transition_levels": [{"charges": "+1/0", "above_valence_band_eV": 1.62, "below_conduction_band_eV": 0.03, "kind": "shallow donor"}]}, "ground_state": {"method": "r²SCAN+rVV10", "program": "our DFT code", "energy_above_hull_meV_per_atom": 14, "magnetic_order": "none"}, "notes_on_the_results": {"notes": ["VASP then ran HSE06 on four of the defect's structures and on the perfect cell, with the atoms held. Those are the states that were stable in r²SCAN or might become so, and the hybrid hasn't tested any other charge. The valence-band top is the perfect cell's highest level, moved by r²SCAN's step from its k-point to the true top, and the gap of 1.7 eV is HSE06's by our DFT code.", "As the Fermi level rises through the gap, the defect's charge goes from +1 to 0. (+1/0) is shallow: no deeper state of its electron was found, and a hydrogen-like model with a calculated band mass of 0.19 free-electron masses binds it by roughly 0.034 eV. No negative state was found to be stable in the gap (though the crossing (+1/−1) lies only 0.07 eV inside the conduction band).", "Counting from the valence-band top, the study from r²SCAN+rVV10's energies, in the same gap, has (+1/0) shallow, about 0.034 eV from the conduction-band bottom by a hydrogen-like model.", "At a charge of +1, it has 3 In at 2.77 Å, where S had 3 In at 2.52 Å.", "The remaining notes are on the crystal's structure and ground state.", "The crystal lies 14 meV per atom above another structure of this formula, a measured one (COD 1540925) in space group Pnnm."], "on_the_method": {"known_error": "Twenty donors' levels were 0.13 eV from measured ones on average, but the eight deeper than 0.1 eV were 0.3 off and the worst 1.2."}}, "run_times": {"this_property": ["Our DFT code, r²SCAN single point, 2 runs (4 atoms): 6 s (100 k-points) and 9 s (432 k-points) on 4 vCPUs (AMD EPYC).", "Our DFT code, r²SCAN single point with band energies, 2 runs (4 atoms, 100 k-points): 6 s (bands at 3 k-points) and 9 s (bands at 82 k-points) on 4 vCPUs (AMD EPYC).", "Our DFT code, HSE06 single point with band energies (4 atoms, 196 k-points, bands at 1 k-point): 36 s on 16 vCPUs (AMD EPYC).", "Our DFT code, r²SCAN single point with band energies (4 atoms, 256 k-points, bands at 4 k-points): 6 s on 4 vCPUs (AMD EPYC).", "Our DFT code, r²SCAN DFPT Γ-point phonons, permittivity and Born charges with their ground state (4 atoms, 256 k-points, 1,372-point k-mesh for the density and further k-points of its own for the field's response): 35 s on 16 vCPUs (AMD EPYC).", "pydefect, finite-size charge corrections, 12 runs: 2 to 3 s each on 4 vCPUs, summing to 26 s.", "Its runs, timed or not, include those on the perfect crystal, and the semilocal search for the defect's structures."]}}